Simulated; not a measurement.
{"formula": "Mg3HgSe4", "space_group": "Pmn2_1", "property": "band gap", "method": {"name": "HSE06, without phonons or spin–orbit coupling, but for the values that name the coupling", "program": "dft", "known_error": "In our tests on 150 semiconductors to which it gave 1 to 4 eV, HSE06 missed the measured gap by 0.3 eV on average, and was up to about 1 eV too narrow in ionic ones."}, "notes": ["The change that spin–orbit coupling makes to the gap is from HSE06 made self-consistent with it.", "In our tests on 16 gaps under 4 eV, HSE06 with the coupling was 0.2 eV narrower than measured on average, and it can be 1 eV narrower in an ionic crystal."], "values": {"band_gap_eV": 2.57, "gap_type": "direct", "valence_top_at": "Γ", "conduction_bottom_at": "Γ", "least_direct_gap_eV": 2.57, "band_gap_with_spin_orbit_eV": 2.45, "least_direct_gap_with_spin_orbit_eV": 2.45}, "structure": {"cell": {"a": 8.466, "b": 7.33, "c": 6.896}, "sites": [["Mg", "2a", 0, 0.1674, 0], ["Mg", "4b", 0.2496, 0.3337, 0.4996], ["Hg", "2a", 0, 0.833, 0.5028], ["Se", "2a", 0, 0.1767, 0.372], ["Se", "2a", 0, 0.8342, 0.8905], ["Se", "4b", 0.2425, 0.3378, 0.8718]], "relaxed_in": "r²SCAN+rVV10", "starting_structure": "a calculated one from the Alexandria database"}, "ground_state": {"method": "r²SCAN+rVV10", "program": "dft", "energy_above_hull_meV_per_atom": 30, "band_gap_eV": 2.1, "band_gap_with_spin_orbit_eV": 2.0, "magnetic_order": "none"}, "run_times": {"this_property": ["HSE06 single point with band energies (16 atoms, 36 k-points, bands at 1 k-point): 59 s on 16 vCPUs (AMD EPYC).", "HSE06 single point (16 atoms, 8 k-points): 19 s on 16 vCPUs (AMD EPYC).", "HSE06+SOC single point (16 atoms, 8 k-points): 1.9 min on 16 vCPUs (AMD EPYC).", "Together these used 51 vCPU-minutes."]}}